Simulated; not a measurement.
{"material": "Pnma Nb₂C(100) on P6₃/mmc Co(10-11)", "family": "joints between two conductors", "design": {"substrate": "Co", "film": "Nb2C", "fit": 1}, "method": "One abrupt interface between two stoichiometric slabs in vacuum, at 0 K, with the film strained to the substrate. Indices are on the axes of each space group's standard setting. Each crystal was relaxed beforehand in r²SCAN+rVV10 in VASP. The learned potential PET-MAD ranked its faces and endings, and with D3 chose the arrangement, and but for magnetic metals and some other magnets set the film's thinning and inner displacements and each slab's far face, which DFT holds as they are. r²SCAN+rVV10 in our DFT code (PAW, 480 eV, dipole correction) relaxed up to 6 Å on each side of the interface, and the same atoms of each slab alone, for up to three pairs of endings. The values are those of the pair with the highest work of separation less the cost of its two cuts, which is the potential's less what the bare slabs gain in DFT.", "check_against_measurements": {"summary": "The works were compared with published values for 30 pairs. The 6 pairs of solid elements, whose values rest on estimated surface energies, were 0.27 J/m² off (root mean square), but the 24 of a metal on a carbide, nitride or boride, mostly measured as liquid drops and then raised by 28% (the median by which the solid metals' calculated surface energies exceed their liquids' measured surface tensions), were 1.3 J/m² too high on average, and their differences hardly beat predicting none (1.15 against 1.26 J/m²). The work functions of 41 faces, nearly all of elements, were 0.31 eV off, and 0.11 eV too low on average. Works between other compounds, and the distance, are unchecked. About a fifth of the library was added after this comparison: most of its magnets, ordered alloys and semimetals, every crystal of over 24 atoms, and those with Pr, Nd or a noble gas.", "properties": {"work of separation": {"bar": "missed, with an error in a change of 1.18 J/m², against a bar of 0.45 and 1.44 for predicting no change", "least_change_taken_as_resolved": "1.45 J/m²"}, "contact potential": {"bar": "missed, with an error in a change of 0.41 eV, against a bar of 0.30 and 0.82 for predicting no change", "least_change_taken_as_resolved": "0.45 eV"}}}, "warnings": ["Nothing tests how far the two crystals would react in time, or whether this interface could be grown. Other faces, endings or oxygen contents can give very different values."], "caution": "Some of these results are doubtful; see the notes after them.", "substrate": {"formula": "Co", "space_group": "P6_3/mmc", "lattice_lengths_A": [2.466, 2.466, 4.003], "face": "(10-11)", "cells_in_the_ending": 1, "outer_planes_before_relaxing": "Co, Co at 0.3 Å, Co at 1.9 Å, Co at 2.2 Å", "bare_work_function_eV": 4.8}, "film": {"formula": "Nb2C", "space_group": "Pnma", "lattice_lengths_A": [10.951, 3.088, 4.964], "face": "(100)", "cells_in_the_ending": 1, "outer_planes_before_relaxing": "Nb, C at 0.9 Å, Nb at 1.7 Å, Nb at 2.7 Å", "on_the_relaxed_bare_face": "each element's outermost atom lies at a depth of 0.0 Å for Nb and 0.6 Å for C", "note": "The lattice lengths are the unstrained crystal's, and the bare levels the strained film's.", "bare_work_function_eV": 3.46}, "fit": "3 cells of Nb₂C(100) on 4 of Co(10-11), with [001] along [1-210], in 44.8 Å² and 110 atoms; the film is strained by −0.6% and −2.1% in the plane and +1.1% along its normal", "values": {"work_of_separation_J_per_m2": 3.94, "shortest_distance_across_A": 2.0, "contact_potential_eV": -1.34}, "standard_errors": {"work_of_separation_J_per_m2": 0.11, "contact_potential_eV": 0.05, "shortest_distance_across_A": 0.06}, "definitions": {"work_of_separation_J_per_m2": "The energy to part the interface into two relaxed slabs, with the film still strained.", "shortest_distance_across_A": "The shortest distance between an atom of the substrate and one of the film.", "contact_potential_eV": "The film's work function less the substrate's, on the bare faces that join.", "standard_errors": "Rough allowances for tied endings, a field in a slab, charge in r²SCAN's bands or a semimetal's gap on the k-mesh. They aren't statistical, and leave out the method's own error."}, "search": ["the learned potential PET-MAD, with D3's dispersion, relaxed 30 placings of 2 pairs of endings, and has a work of separation of 4.03 J/m² for this one", "Co ends, before relaxing and in one cell of its face, in Co, Co at 0.3 Å, Co at 1.9 Å, Co at 2.2 Å", "Nb₂C ends, before relaxing and in one cell of its face, in Nb, C at 0.9 Å, Nb at 1.7 Å, Nb at 2.7 Å", "the potential has no spin, and was given Ni in place of Co", "in the search, ferromagnetic Co kept its bulk's structure throughout"], "other_endings": ["in the same DFT with Nb₂C ending in another arrangement of the same planes, which ranks 0.07 J/m² behind: contact potential −1.24 eV and work of separation 3.72 J/m², with a bare work function of 3.56 eV for Nb₂C and C–Co nearest across (its joined cell's furthest atom, of Co, moved 0.87 Å)", "another pair of endings ties with the first, in this ranking or in the potential's alone, so its values could have come first"], "bonding": "shortest distance across 2.00 Å (C–Co, the film's atom first); contacts within 1.17 times their covalent radii and 0.7 Å of both atoms' shortest: C–Co 6.7 per nm² at 2.00–2.30 Å, Nb–Co 20.1 per nm² at 2.41–2.89 Å", "structure": {"cell_A": [[-4.933, 0.0, 0.0], [0.0, -9.074, 0.0], [0.0, 0.0, 43.2]], "symbols": "Co Co Co Co Co Co Co Co Co Co Co Co Co Co Co Co Co Co Co Co Co Co Co Co Co Co Co Co Co Co Co Co Co Co Co Co Co Co Co Co Co Co Co Co Co Co Co Co Co Co Co Co Co Co Co Co Nb C Nb Nb C Nb Nb C Nb Nb C Nb Nb C Nb Nb C Nb Nb C Nb Nb C Nb Nb C Nb Nb C Nb Nb C Nb Nb C Nb Nb C Nb Nb C Nb Nb C Nb Nb C Nb Nb C Nb Nb C Nb", "substrate_atoms": 56, "positions_from_the_learned_potential_A": [[-2.47, -0.95, 7.21], [-3.7, -3.05, 7.52], [-2.47, -4.48, 9.09], [-2.47, -2.04, 9.41], [-3.7, -3.47, 10.98], [-3.7, -1.04, 11.29], [-2.47, -2.47, 12.86], [-2.47, -0.03, 13.18], [-3.7, -1.46, 14.75], [-2.47, -3.56, 15.06], [-2.47, -0.46, 16.63], [-3.7, -2.56, 16.94], [-2.47, -3.99, 18.52], [-2.47, -1.55, 18.83], [-4.93, -0.95, 7.21], [-1.23, -3.05, 7.52], [-4.93, -4.48, 9.09], [-0.0, -2.04, 9.41], [-1.23, -3.47, 10.98], [-1.23, -1.04, 11.29], [-4.93, -2.47, 12.86], [-0.0, -0.03, 13.18], [-1.23, -1.46, 14.75], [-0.0, -3.56, 15.06], [-4.93, -0.46, 16.63], [-1.23, -2.56, 16.94], [-4.93, -3.99, 18.52], [-0.0, -1.55, 18.83], [-1.23, -5.49, 7.21], [-2.47, -7.59, 7.52], [-1.23, -9.02, 9.09], [-1.23, -6.58, 9.41], [-2.47, -8.01, 10.98], [-2.47, -5.58, 11.29], [-1.23, -7.01, 12.86], [-1.23, -4.57, 13.18], [-2.47, -6.0, 14.75], [-1.23, -8.1, 15.06], [-1.23, -4.99, 16.63], [-2.47, -7.1, 16.94], [-1.23, -8.53, 18.52], [-1.23, -6.09, 18.83], [-3.7, -5.49, 7.21], [-0.0, -7.59, 7.52], [-3.7, -9.02, 9.09], [-3.7, -6.58, 9.41], [-4.93, -8.01, 10.98], [-0.0, -5.58, 11.29], [-3.7, -7.01, 12.86], [-3.7, -4.57, 13.18], [-4.93, -6.0, 14.75], [-3.7, -8.1, 15.06], [-3.7, -4.99, 16.63], [-0.0, -7.1, 16.94], [-3.7, -8.53, 18.52], [-3.7, -6.09, 18.83], [-4.82, -1.04, 35.99], [-1.16, -2.55, 35.38], [-2.41, -1.04, 34.51], [-4.9, -2.55, 33.41], [-1.28, -1.03, 32.61], [-2.54, -2.55, 31.74], [-0.07, -1.03, 30.7], [-3.74, -2.54, 29.82], [-2.47, -1.04, 28.96], [-4.92, -2.56, 27.95], [-3.65, -1.06, 27.08], [-2.39, -2.58, 26.2], [-4.87, -1.06, 25.19], [-1.2, -2.57, 24.3], [-2.51, -1.06, 23.47], [-0.05, -2.57, 22.43], [-1.3, -1.07, 21.59], [-2.53, -2.62, 20.82], [-4.82, -4.06, 35.99], [-1.16, -5.57, 35.38], [-2.41, -4.06, 34.51], [-4.9, -5.57, 33.41], [-1.28, -4.06, 32.61], [-2.54, -5.57, 31.74], [-0.07, -4.06, 30.7], [-3.74, -5.57, 29.82], [-2.47, -4.07, 28.96], [-4.92, -5.59, 27.95], [-3.65, -4.08, 27.08], [-2.39, -5.6, 26.2], [-4.87, -4.09, 25.19], [-1.19, -5.61, 24.28], [-2.5, -4.09, 23.5], [-0.04, -5.61, 22.41], [-1.26, -4.08, 21.62], [-2.52, -5.56, 20.8], [-4.82, -7.08, 35.99], [-1.16, -8.6, 35.38], [-2.41, -7.08, 34.51], [-4.9, -8.6, 33.41], [-1.28, -7.08, 32.61], [-2.54, -8.6, 31.74], [-0.07, -7.08, 30.7], [-3.74, -8.59, 29.82], [-2.47, -7.09, 28.96], [-4.92, -8.61, 27.95], [-3.65, -7.11, 27.08], [-2.39, -8.63, 26.2], [-4.87, -7.11, 25.18], [-1.19, -8.62, 24.27], [-2.51, -7.12, 23.47], [-0.05, -8.63, 22.39], [-1.29, -7.11, 21.56], [-2.49, -8.63, 20.69]], "relaxed_positions_A": [[-2.47, -0.95, 7.21], [-3.7, -3.05, 7.52], [-2.47, -4.48, 9.09], [-2.47, -2.04, 9.41], [-3.7, -3.47, 10.98], [-3.7, -1.04, 11.29], [-2.47, -2.47, 12.86], [-2.47, -0.03, 13.18], [-3.71, -1.53, 14.71], [-2.44, -3.59, 15.14], [-2.51, -0.49, 16.48], [-3.92, -2.8, 16.97], [-2.58, -4.02, 18.54], [-3.03, -1.48, 18.57], [-4.93, -0.95, 7.21], [-1.23, -3.05, 7.52], [-4.93, -4.48, 9.09], [0.0, -2.04, 9.41], [-1.23, -3.47, 10.98], [-1.23, -1.04, 11.29], [-4.93, -2.47, 12.86], [0.0, -0.03, 13.18], [-1.22, -1.49, 14.73], [-0.06, -3.62, 15.08], [-4.89, -0.57, 16.62], [-1.31, -2.52, 17.12], [-4.97, -3.92, 19.67], [-0.05, -1.05, 19.85], [-1.23, -5.49, 7.21], [-2.47, -7.59, 7.52], [-1.23, -9.02, 9.09], [-1.23, -6.58, 9.41], [-2.47, -8.01, 10.98], [-2.47, -5.58, 11.29], [-1.23, -7.01, 12.86], [-1.23, -4.57, 13.18], [-2.42, -6.0, 14.78], [-1.24, -8.15, 15.06], [-1.1, -4.95, 16.95], [-2.46, -7.13, 16.99], [-1.33, -8.83, 18.33], [-1.13, -6.62, 19.1], [-3.7, -5.49, 7.21], [0.0, -7.59, 7.52], [-3.7, -9.02, 9.09], [-3.7, -6.58, 9.41], [-4.93, -8.01, 10.98], [0.0, -5.58, 11.29], [-3.7, -7.01, 12.86], [-3.7, -4.57, 13.18], [-4.93, -5.98, 14.74], [-3.72, -8.12, 15.05], [-3.63, -5.07, 16.58], [-0.09, -7.13, 16.85], [-3.86, -8.37, 18.47], [-3.9, -5.99, 18.69], [-4.73, -0.97, 35.89], [-1.07, -2.48, 35.28], [-2.31, -0.97, 34.4], [-4.81, -2.48, 33.31], [-1.19, -0.97, 32.51], [-2.45, -2.48, 31.64], [0.02, -0.96, 30.6], [-3.65, -2.48, 29.72], [-2.38, -0.97, 28.86], [-4.83, -2.49, 27.85], [-3.56, -0.99, 26.98], [-2.3, -2.51, 26.1], [-4.76, -0.99, 25.06], [-1.09, -2.5, 24.2], [-2.39, -0.99, 23.37], [0.04, -2.51, 22.3], [-1.23, -1.0, 21.46], [-2.52, -2.51, 20.69], [-4.73, -3.99, 35.89], [-1.07, -5.5, 35.28], [-2.31, -3.99, 34.4], [-4.81, -5.5, 33.31], [-1.19, -3.99, 32.51], [-2.45, -5.5, 31.64], [0.02, -3.99, 30.6], [-3.65, -5.5, 29.72], [-2.38, -4.0, 28.86], [-4.83, -5.52, 27.85], [-3.56, -4.02, 26.98], [-2.3, -5.53, 26.1], [-4.76, -4.02, 25.07], [-1.1, -5.53, 24.19], [-2.39, -4.01, 23.39], [-0.0, -5.55, 22.26], [-1.2, -3.99, 21.44], [-2.56, -5.44, 20.75], [-4.73, -7.02, 35.89], [-1.07, -8.53, 35.28], [-2.31, -7.02, 34.4], [-4.81, -8.53, 33.31], [-1.19, -7.01, 32.51], [-2.45, -8.53, 31.64], [0.02, -7.01, 30.6], [-3.65, -8.52, 29.72], [-2.38, -7.02, 28.86], [-4.83, -8.54, 27.85], [-3.56, -7.04, 26.98], [-2.3, -8.56, 26.1], [-4.76, -7.04, 25.05], [-1.09, -8.55, 24.18], [-2.41, -7.04, 23.35], [0.02, -8.52, 22.25], [-1.26, -7.03, 21.36], [-2.5, -8.59, 20.62]], "largest_force_eV_per_A": 0.066}, "notes_on_the_results": {"warnings": ["The crystals have begun to react or mix, and the values include that. These atoms have lost at least half of their shortest bonds to their own crystal, and are bonded to the other: 1 Co of Co (from Co to C)."]}, "run_times": ["structure search with the learned potential PET-MAD and D3 (110 atoms): 115 s on 16 vCPUs (Intel Xeon).", "r²SCAN+rVV10 relaxation of a slab in our DFT code, 7 runs (54 to 110 atoms): 55 to 3,912 s each on 16 vCPUs (AMD EPYC).", "r²SCAN+rVV10 single point of a slab in our DFT code, 2 runs (110 atoms): 1,269 to 1,595 s each on 60 vCPUs (AMD EPYC, Intel Xeon).", "r²SCAN+rVV10 single point of a slab in our DFT code, 3 runs (54 to 56 atoms): 57 to 213 s each on 16 vCPUs (AMD EPYC)."]}